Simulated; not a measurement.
{"formula": "C20H16ClNO", "space_group": "P-1", "property": "Bader charges", "method": {"name": "r²SCAN+rVV10, with Bader's analysis of the density", "program": "our DFT code", "known_error": "In our tests on over 100 crystals, our DFT code's and VASP's mean charges of an element differed by 0.01 e in the median, and by about 0.3 e at most, in perchlorates, where our DFT code's match a calculation with all the electrons."}, "notes": ["Sites are numbered by element in the order of the structure's list, and are given only where an element's atoms differ by 0.05 e or more.", "A Bader charge is not an oxidation state: in a salt it's usually smaller, and in an alloy it also counts how the atoms share the space.", "Our own script averages the atoms' charges, and gives any maximum of the density on a bond between two like atoms of a non-metal or metalloid to those atoms."], "caution": "The crystal's structure or ground state is in some doubt; see the notes after the results.", "values": {"mean_charges_e": {"C": 0.07, "H": 0.08, "O": -1.2, "N": -1.28, "Cl": -0.28}, "charges_of_unlike_sites_e": {"C1": -0.03, "C2": -0.01, "C3": 0.03, "C4": -0.03, "C5": 1.0, "C6": -0.03, "C7": -0.02, "C8": -0.03, "C9": -0.02, "C10": -0.05, "C11": 0.01, "C12": -0.03, "C13": -0.04, "C14": 0.4, "C15": -0.04, "C16": -0.04, "C17": -0.04, "C18": 0.47, "C19": -0.05, "C20": -0.04, "H1": 0.07, "H2": 0.04, "H3": 0.06, "H4": 0.06, "H5": 0.05, "H6": 0.46, "H7": 0.08, "H8": 0.07, "H9": 0.06, "H10": 0.03, "H11": 0.05, "H12": 0.06, "H13": 0.07, "H14": 0.05, "H15": 0.07, "H16": 0.07}, "mean_basin_volumes_Å3": {"C": 10.3, "H": 5.9, "O": 16.7, "N": 12.3, "Cl": 31.9}}, "structure": {"cell": {"a": 5.62, "b": 11.3, "c": 13.01, "alpha": 114.39, "beta": 100.14, "gamma": 95.87}, "sites": [["C", "2i", 0.0097, 0.2039, 0.0669], ["C", "2i", 0.0039, 0.6829, 0.3399], ["C", "2i", 0.0267, 0.6431, 0.2265], ["C", "2i", 0.0791, 0.9386, 0.1745], ["C", "2i", 0.1174, 0.0061, 0.3024], ["C", "2i", 0.1495, 0.1439, 0.8909], ["C", "2i", 0.1928, 0.2157, 0.0103], ["C", "2i", 0.2012, 0.7634, 0.4321], ["C", "2i", 0.2181, 0.878, -0.0029], ["C", "2i", 0.2337, 0.3088, 0.3984], ["C", "2i", 0.2446, 0.6865, 0.2048], ["C", "2i", 0.2493, 0.4233, 0.3826], ["C", "2i", 0.2633, 0.9477, 0.117], ["C", "2i", 0.367, 0.0953, 0.3784], ["C", "2i", 0.3918, 0.2213, 0.3606], ["C", "2i", 0.4144, 0.6337, 0.7079], ["C", "2i", 0.4234, 0.4516, 0.3279], ["C", "2i", 0.4266, 0.8046, 0.4129], ["C", "2i", 0.4299, 0.748, 0.6914], ["C", "2i", 0.4421, 0.7666, 0.2971], ["H", "2i", 0.0453, 0.2593, 0.1605], ["H", "2i", 0.0991, 0.2877, 0.4418], ["H", "2i", 0.168, 0.3488, 0.6436], ["H", "2i", 0.1265, 0.4911, 0.4132], ["H", "2i", 0.1799, 0.7957, 0.5199], ["H", "2i", 0.2147, 0.0909, 0.5129], ["H", "2i", 0.2598, 0.6572, 0.1161], ["H", "2i", 0.2906, 0.1531, 0.8464], ["H", "2i", 0.2756, 0.6111, 0.749], ["H", "2i", 0.3001, 0.8131, 0.7182], ["H", "2i", 0.3624, 0.8864, 0.9536], ["H", "2i", 0.3682, 0.2819, 0.0596], ["H", "2i", 0.3861, 0.2007, 0.719], ["H", "2i", 0.4432, 1.0085, 0.1654], ["H", "2i", 0.4325, 0.5398, 0.3138], ["H", "2i", 0.5142, 0.0428, 0.349], ["O", "2i", 0.0487, 0.0052, 0.6508], ["N", "2i", 0.3732, 0.122, 0.497], ["Cl", "2i", 0.2214, 0.4607, 0.8886]], "relaxed_in": "r²SCAN+rVV10", "starting_structure": "a measured one from the Crystallography Open Database"}, "ground_state": {"method": "r²SCAN+rVV10", "program": "our DFT code", "energy_above_hull_meV_per_atom": 218, "magnetic_order": "none"}, "notes_on_the_results": {"notes": ["The remaining notes are on the crystal's structure and ground state.", "In our tests on crystals of molecules, so narrow a gap in r²SCAN+rVV10 was typically 25 to 40% narrower than HSE06's, which may itself be too narrow."]}, "run_times": {"this_property": ["Our DFT code, r²SCAN+rVV10 single point with Bader charges (78 atoms, 63 k-points): 48 s on 16 vCPUs (Intel Xeon)."]}}